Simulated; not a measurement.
{"formula": "YF3", "space_group": "P-3c1", "property": "surface energy and band edges", "of": {"face": "(1 0 -1 1)", "termination": "F, with half a plane of F at 0.16 Å, half a plane of F at 0.28 Å and Y at 0.64 Å beneath it as cut"}, "method": {"name": "r²SCAN on a slab, with HSE06 for the band edges that are marked so", "program": "dft", "known_error": "In our tests on ten faces, ionisation energies were on average 0.4 eV off in HSE06 and 0.8 in r²SCAN, and up to 1.1 and 1.7 too low (MgO), and seven faces' affinities 0.3 and 0.4 eV off on average, and up to 0.9 and 1.2; the surface energy is untested."}, "notes": ["The band edges are the crystal's own, and leave out the face's states in the gap.", "The cut isn't flat, but goes round some atoms.", "The cut breaks 19.5 Y–F (2.26 to 2.47 Å) bonds per nm², for the two new faces together.", "The slab is bare and stoichiometric. A learned potential (PET-OMat) chose its cut and starting positions, from which r²SCAN relaxed it, with its middle held. A reconstruction may have been missed.", "The remaining notes are on the crystal's structure and ground state.", "A real form can lie above another if it is made at high pressure or temperature. DFT can also misrank two forms, as r²SCAN puts rutile above anatase, and hcp Co above bcc.", "The gap of a halide in r²SCAN is typically 25 to 35% too narrow, by our tests."], "caution": "Some of these results are doubtful; see the notes after them.", "structure": {"cell": {"a": 6.765, "c": 6.95}, "sites": [["Y", "6f", 0.3458, 0, 0.25], ["F", "2a", 0, 0, 0.25], ["F", "4d", "1/3", "2/3", 0.1822], ["F", "12g", 0.0675, 0.3742, 0.9211]], "relaxed_in": "r²SCAN", "starting_structure": "a calculated one from the Materials Project", "slab": {"atoms": 120, "thickness_A": 22.4, "surface_cell": {"a": 6.77, "b": 9.7, "gamma": 69.6}}}, "values": {"surface_energy_J_per_m2": 0.77, "ionisation_energy_eV": 9.51, "electron_affinity_eV": 1.05, "ionisation_energy_hse06_eV": 10.63, "electron_affinity_hse06_eV": 0.61, "gap_at_face_eV": 7.72, "filled_surface_states_above_valence_top_eV": 0.4, "empty_surface_states_below_conduction_bottom_eV": 0.33, "tensile_surface_stress_averaged_over_directions_N_per_m": 1.4, "outer_atoms_move_out_from_slab_middle_A": {"F": 0.09}}, "ground_state": {"method": "r²SCAN", "program": "dft", "energy_above_hull_meV_per_atom": 27, "magnetic_order": "none"}, "notes_on_the_results": {"notes": ["Relaxing moves F atoms by up to 1.7 Å, so the values are of a face that has rearranged, and may no longer end as it was cut.", "The lowest of the face's empty states lies only 1.38 eV under the vacuum level, and so may reach well outside the face.", "The gap is wider than any in our tests, so the band edges may be off by more than in those.", "Another cut of this face gives 0.88 J/m².", "The remaining notes are on the crystal's structure and ground state.", "The crystal lies 27 meV per atom above another structure of this formula, a measured one (COD 4124705) in space group Pnma."]}, "run_times": {"this_property": ["The learned potential PET-OMat, first guess at the structure, which DFT may not use (24 atoms): 9 s on 4 vCPUs (Intel Xeon).", "The learned potential PET-OMat, screening and relaxations of candidate slabs, 4 runs (at most 128 atoms): from 1.7 min (1 face) to 11 min (12 faces) on 16 vCPUs (AMD EPYC), summing to 17 min.", "r²SCAN relaxation in a fixed cell, 8 runs (cell with vacuum): from 13 s (48 atoms, 9 k-points, 6 steps) to 80 s (120 atoms, 6 k-points, 7 steps) on 16 vCPUs (AMD EPYC), summing to 5.1 min.", "r²SCAN single point, 6 runs: from 8 s (24 atoms, 36 k-points) to 31 s (48 atoms, 4 k-points, cell with vacuum) on 4 vCPUs (AMD EPYC), summing to 99 s.", "r²SCAN single point, 9 runs (cell with vacuum): from 10 s (48 atoms, 9 k-points) to 50 s (120 atoms, 9 k-points) on 16 vCPUs (AMD EPYC), summing to 3.4 min.", "r²SCAN single point with band energies, 4 runs (9 k-points, cell with vacuum): from 19 s (72 atoms, bands at 8 k-points) to 1.7 min (120 atoms, bands at 17 k-points) on 16 vCPUs (AMD EPYC), summing to 4.3 min.", "r²SCAN single point with band energies, 2 runs (24 atoms, bands at 1 k-point): 6 s (18 k-points) and 9 s (3×3×3 k-mesh) on 4 vCPUs (AMD EPYC).", "HSE06 single point (24 atoms, 18 k-points): 13 s on 16 vCPUs (AMD EPYC).", "HSE06 single point, 4 runs (4 k-points, cell with vacuum): from 2.3 min (48 atoms) to 88 min (72 atoms) on 16 vCPUs (AMD EPYC), summing to 3.0 h.", "Together these used 55 vCPU-hours.", "These runs were for 4 cuts of its faces together."]}}